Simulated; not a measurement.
{"formula": "HfTi3O8", "space_group": "P-1", "property": "point defect", "of": {"defect": "Nb on Ti's site", "site": ["Ti", "2i", 0.2372, 0.7901, 0.0265]}, "method": {"name": "DD-RSH-CAM supercell at one k-point, with the atoms held where r²SCAN left them after a search in PBEsol, and corrected for its size", "program": "VASP 6.6.1, with our DFT code for the band gap and the permittivities, and pydefect 0.10.1 for the correction", "known_error": "Seventeen donors' levels were 0.19 eV from measured ones on average, but the six deeper than 0.1 eV were 0.4 off and the worst 1.7."}, "notes": ["Where Nb has a partly filled d or f shell, its levels are less sure, since its structures and spins are r²SCAN's, and a hybrid too can misplace such a shell.", "Only the nearest neighbours are listed, so longer bonds may be left out.", "The remaining notes are on the crystal's structure and ground state.", "The gap in r²SCAN is typically 20 to 30% too narrow, by our tests."], "caution": "Some of these results are doubtful; see the notes after them.", "structure": {"cell": {"a": 4.891, "b": 5.16, "c": 9.853, "alpha": 91.16, "beta": 90.99, "gamma": 99.23}, "sites": [["Hf", "2i", 0.2148, 0.2923, 0.228], ["Ti", "2i", 0.2172, 0.2761, 0.7245], ["Ti", "2i", 0.2349, 0.7904, 0.5234], ["Ti", "2i", 0.2372, 0.7901, 0.0265], ["O", "2i", 0.0377, 0.0412, 0.3764], ["O", "2i", 0.0461, 0.0427, 0.8702], ["O", "2i", 0.0598, 0.5562, 0.3781], ["O", "2i", 0.0687, 0.5327, 0.881], ["O", "2i", 0.4231, 0.6312, 0.6524], ["O", "2i", 0.4411, 0.1368, 0.5934], ["O", "2i", 0.4409, 0.6567, 0.1605], ["O", "2i", 0.4441, 0.1448, 0.0863]], "relaxed_in": "r²SCAN", "starting_structure": "an ordered model of a disordered alloy, made by putting other elements into a structure from the Materials Project or the Crystallography Open Database and relaxing it with the learned potential PET-OMat"}, "values": {"host_band_gap_eV": 4.87, "stable_charges": null, "transition_levels": [{"charges": "+1/0", "above_valence_band_eV": null, "below_conduction_band_eV": null}]}, "ground_state": {"method": "r²SCAN", "program": "our DFT code", "energy_above_hull_meV_per_atom": 50, "magnetic_order": "none"}, "notes_on_the_results": {"notes": ["Charges from +1 to −1 were calculated, in a supercell of 96 atoms whose images lie 10.3 Å apart. There, at one mean-value k-point, away from Γ, VASP relaxed ten defect structures with PBEsol, and then, with r²SCAN, the best at each charge that the defect held. A relaxation stops, often at its first step in the second functional, once it is predicted to gain under 4 meV more in the first or 8 meV in the second, and that gain is counted. One that runs out of steps may have up to 50 meV left. The size correction (after Kumagai and Oba) uses a static permittivity of 20 to 37 by axis. Of three sites it is on the one that is lowest at a charge of +1, by 0.08 and 0.20 eV in PBEsol. Its other charges were started only there, and on another site its levels may differ.", "VASP then ran DD-RSH-CAM on two of the defect's structures and on the perfect cell, with the atoms held. Those are the states that were stable in r²SCAN or might become so, and the hybrid hasn't tested any other charge. The valence-band top is the perfect cell's highest level, moved by r²SCAN's step from its k-point to the true top, and the gap of 4.9 eV is DD-RSH-CAM's by our DFT code. These values leave out spin–orbit coupling, which hardly changes the ground state's gap. DD-RSH-CAM's share of exact exchange falls from 100% at short range to 16% at long range, which is the inverse of the crystal's electronic permittivity, and is half way between at 0.3 Å. Where a band edge is made of d levels whose shell isn't full, DD-RSH-CAM's gap can be far too wide: by 1 to 3 eV in the monoxides from MnO to NiO (Liu et al., 2020, J. Phys.: Condens. Matter 32, 015502). In our tests it is 0.7 eV too wide in TiO₂, whose shell is empty, and in LiCoO₂, whose cobalt has no moment, it is 6.5 eV where HSE06 gives 4.2.", "The study in r²SCAN has these doubts. An electron traps itself beside it by 0.47 eV, and in the perfect crystal by 0.32 eV, so the defect hardly binds it, and the energy and levels at a charge of 0 aren't counted. The hybrid ran only on its structures, so a level beside a charge of 0 isn't settled here either.", "As the Fermi level rises through the gap, the defect's charge seems to go from +1 to 0. (+1/0) isn't settled, and came out 3.41 eV above the valence-band top and 1.46 eV below the conduction-band bottom. No negative state was found to be stable in the gap (but no starting structure put a second electron into the first one's distortion).", "Counting from the valence-band top, the study from r²SCAN's energies, in HSE06's gap of 4.1 eV, has (+1/0) at 3.59 eV. That puts (+1/0) 0.47 eV below HSE06's conduction-band bottom. That study's energy at a charge of 0 isn't plain r²SCAN's, whose self-interaction tends to spread a carrier. The trapped electron's energy is taken from its orbital, as calculated in the same structure without that carrier. Not all of that study's levels are settled.", "At a charge of +1, it has 7 O at 1.92 to 2.24 Å, where Ti had 7 O at 1.85 to 2.32 Å. At a charge of 0, with one unpaired electron and 93% of the atoms' spin on one Ti, it has 7 O at 1.93 to 2.26 Å, where Ti had 7 O at 1.85 to 2.32 Å.", "At a charge of 0, DD-RSH-CAM leaves a force of 1.1 eV/Å, net of any in the perfect cell, on an atom, so that state might gain up to some tenths of an eV by relaxing. With self-interaction taken out, the study in r²SCAN traps an electron 0.47 eV from the conduction-band bottom, at a charge of 0. Methods can differ by half an eV or more on such a carrier, even on one structure."]}, "run_times": {"this_property": ["Our DFT code, r²SCAN DFPT permittivity and Born charges with their ground state (24 atoms, 64 k-points, 64-point k-mesh for the density and further k-points of its own for the field's response): 26 s on 16 vCPUs (AMD EPYC).", "Our DFT code, RPA@r²SCAN dielectric matrix at one q-point with its ground state (24 atoms, 4 k-points, 1,023 empty bands, 150 eV screening cutoff): 27 s on 16 vCPUs (AMD EPYC).", "Our DFT code, DD-RSH-CAM single point (24 atoms, 50 k-points): 3.0 min on 16 vCPUs (AMD EPYC).", "Our DFT code, DD-RSH-CAM's screened stand-in single point with band energies (24 atoms, 50 k-points, bands at 5 k-points): 4.3 min on 16 vCPUs (AMD EPYC).", "Our DFT code, r²SCAN single point (24 atoms, 40 k-points): 13 s on 4 vCPUs (AMD EPYC).", "Our DFT code, HSE06 single point with band energies (24 atoms, 50 k-points, bands at 5 k-points): 3.5 min on 16 vCPUs (AMD EPYC).", "Our DFT code, r²SCAN single point with band energies (24 atoms, 96 k-points, bands at 4 k-points): 9 s on 16 vCPUs (AMD EPYC).", "Our DFT code, r²SCAN DFPT Γ-point phonons, permittivity and Born charges with their ground state (24 atoms, 64 k-points, 64-point k-mesh for the density and further k-points of its own for the field's response): 1.7 min on 16 vCPUs (AMD EPYC).", "pydefect, finite-size charge corrections, 18 runs: 2 to 4 s each on 4 vCPUs, summing to 47 s.", "Its runs, timed or not, include those on the perfect crystal, and the semilocal search for the defect's structures."]}}